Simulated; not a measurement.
{"formula": "BaAu2GeSeS3", "space_group": "P1", "property": "Seebeck coefficient against doping and temperature", "of": {"carriers": "holes"}, "method": {"name": "Boltzmann equation at a constant relaxation time, on r²SCAN's bands with spin–orbit coupling and without rVV10", "program": "The DFT code and BoltzTraP2 26.3.1", "known_error": "In our tests on 18 doped crystals with gaps under 1 eV in r²SCAN, it missed 76 measured coefficients by 24 μV/K in the median, and nine in ten by under 100."}, "notes": ["BoltzTraP2 interpolated the bands from 377 k-points that symmetry leaves distinct, and misses further points near the edges by about 1 meV.", "Each mass is that of one parabolic band with as many holes and the same conductivity or Seebeck coefficient. Those are of the holes alone, and count the undoped crystal's own among them.", "The values without an axis are for grains of all orientations side by side. In so low a symmetry the axes are the conductivity's principal ones, which are found anew at each doping and temperature.", "While one sign of carrier conducts, the coefficient depends on how the relaxation time changes with energy, and not on its length. The second set of values has scattering in proportion to the density of states, which in doped crystals missed measurements by more, nearly always falling short, and sometimes had the wrong sign.", "The highest power factor is sought among the dopings of 10¹⁷ to 10²¹ per cm³ that give the coefficient the carriers' own sign, and leave the Fermi level within 0.5 eV of the gap.", "Doping only moves the Fermi level in the static crystal's bands, which is crude at 10²¹ per cm³. Phonon drag and polarons are left out, and whether the crystal can be so doped or so heated isn't calculated."], "caution": "Some of these results are doubtful; see the notes after them.", "values": {"net_doping_per_cm3": [1e+18, 1e+19, 1e+20, 1e+21], "seebeck_coefficient_microvolt_per_K": {"300 K": [438, 244, 83, 17], "600 K": [524, 327, 145, 36], "900 K": [549, 378, 189, 55]}, "seebeck_coefficient_with_scattering_by_density_of_states_microvolt_per_K": {"300 K": [393, 202, 54, -9], "600 K": [476, 280, 102, -14], "900 K": [491, 325, 138, -10]}, "seebeck_coefficient_by_axis_microvolt_per_K": {"best conducting": {"300 K": [436, 242, 82, 14], "600 K": [522, 325, 143, 30], "900 K": [556, 374, 185, 47]}, "second": {"300 K": [435, 241, 81, 17], "600 K": [519, 323, 141, 36], "900 K": [546, 373, 185, 56]}, "third": {"300 K": [453, 259, 96, 25], "600 K": [545, 348, 164, 52], "900 K": [527, 402, 212, 76]}}, "conductivity_over_relaxation_time_1e18_per_ohm_m_s": {"300 K": [0.049, 0.49, 4.8, 31], "600 K": [0.048, 0.47, 4.5, 29], "900 K": [0.046, 0.44, 4.2, 27]}, "conductivity_over_relaxation_time_by_axis_1e18_per_ohm_m_s": {"best conducting": {"300 K": [0.08, 0.8, 7.6, 45], "600 K": [0.076, 0.76, 7.2, 43], "900 K": [0.072, 0.7, 6.6, 40]}, "second": {"300 K": [0.052, 0.52, 4.9, 29], "600 K": [0.049, 0.49, 4.6, 28], "900 K": [0.046, 0.45, 4.2, 26]}, "third": {"300 K": [0.016, 0.16, 1.8, 18], "600 K": [0.018, 0.18, 1.9, 17], "900 K": [0.019, 0.18, 1.9, 16]}}, "undoped_seebeck_coefficient_microvolt_per_K": {"600 K": -182, "900 K": -113}, "undoped_seebeck_coefficient_with_scattering_by_density_of_states_microvolt_per_K": {"600 K": -364, "900 K": -168}, "undoped_seebeck_coefficient_by_axis_microvolt_per_K": {"best conducting": {"600 K": 102, "900 K": 100}, "second": {"600 K": -111, "900 K": -85}, "third": {"600 K": -653, "900 K": -442}}, "undoped_conductivity_over_relaxation_time_1e18_per_ohm_m_s": {"600 K": 0.00027, "900 K": 0.012}, "undoped_conductivity_over_relaxation_time_by_axis_1e18_per_ohm_m_s": {"best conducting": {"600 K": 0.00032, "900 K": 0.014}, "second": {"600 K": 0.00025, "900 K": 0.011}, "third": {"600 K": 0.00023, "900 K": 0.01}}, "undoped_carriers_of_each_sign_per_cm3": {"600 K": 2300000000000000.0, "900 K": 1.1e+17}, "fermi_level_below_the_valence_band_top_eV": {"300 K": [-0.07, 0.0, 0.11, 0.47], "600 K": [-0.19, -0.07, 0.09, 0.46], "900 K": [-0.33, -0.15, 0.06, 0.43]}, "conductivity_mass_in_electron_masses": {"300 K": [0.57, 0.57, 0.59, 0.92], "600 K": [0.59, 0.6, 0.62, 0.96], "900 K": [0.64, 0.64, 0.67, 1.0]}, "seebeck_mass_in_electron_masses": {"300 K": [0.65, 0.64, 0.63, 0.56], "600 K": [0.63, 0.63, 0.63, 0.6], "900 K": [0.63, 0.63, 0.63, 0.62]}, "highest_power_factor_over_relaxation_time_1e10_W_per_m_K2_s": {"300 K": 3.7, "600 K": 9.6, "900 K": 16}, "doping_at_that_power_factor_per_cm3": {"300 K": 4e+19, "600 K": 1e+20, "900 K": 2e+20}, "seebeck_coefficient_at_that_power_factor_microvolt_per_K": {"300 K": 138, "600 K": 145, "900 K": 153}, "gap_of_these_bands_eV": 0.97}, "structure": {"cell": {"a": 6.446, "b": 6.433, "c": 6.47, "alpha": 77.91, "beta": 59.81, "gamma": 61.16}, "sites": [["Ba", "1a", 0, 0, 0], ["Au", "1a", 0.4932, 0.3255, 0.6812], ["Au", "1a", 0.5015, 0.6955, 0.3339], ["Ge", "1a", 0.9923, 0.502, 0.512], ["Se", "1a", 0.3791, 0.4968, 0.1607], ["S", "1a", 0.0283, 0.5038, 0.8389], ["S", "1a", 0.6373, 0.8373, 0.5223], ["S", "1a", 0.9596, 0.1734, 0.5017]], "relaxed_in": "r²SCAN+rVV10", "starting_structure": "a calculated one from the Open Quantum Materials Database"}, "ground_state": {"method": "r²SCAN+rVV10", "program": "dft", "energy_above_hull_meV_per_atom": 32, "magnetic_order": "none"}, "notes_on_the_results": {"notes": ["The undoped crystal's own electrons and holes change the coefficient by 10 μV/K or more up to 10¹⁸ per cm³ at 900 K, and the second set's often at heavier doping and lower temperature too. Those values hang on the gap, and on giving electrons and holes the same relaxation time. r²SCAN usually makes a gap too narrow. HSE06 gives these bands a gap of 1.44 eV.", "The bands have a gap of 0.97 eV, against a gap of 1.03 eV without spin–orbit coupling.", "Within 0.3 eV of their top, the valence bands have maxima at the zone-boundary point k = (0, 0.5, −0.5) (one valley). Here k is in the reciprocal axes of the conventional cell. Valleys with a barrier of under 15 meV between them count as one.", "The undoped values hang on the gap, and the coefficient above all on the assumption that electrons and holes have the same relaxation time. At 600 K they hold only for a perfect crystal, since a real one's defects can outnumber so few carriers. At 300 K the gap is too wide for the sums to give them.", "The remaining notes are on the crystal's structure and ground state.", "At its size, the gap in r²SCAN+rVV10 is typically 20 to 40% too narrow, by our tests, and can be under half the real one."]}, "run_times": {"this_property": ["r²SCAN single point (8 atoms, 4×4×4 k-mesh): 15 s on 4 vCPUs (AMD EPYC).", "r²SCAN single point (8 atoms, 6×6×6 k-mesh): 18 s on 16 vCPUs (AMD EPYC).", "r²SCAN single point with band energies (8 atoms, 4×4×4 k-mesh, bands at 228 k-points): 18 s on 16 vCPUs (AMD EPYC).", "r²SCAN single point with band energies (8 atoms, 4×4×4 k-mesh, bands at 30 k-points): 19 s on 4 vCPUs (AMD EPYC).", "r²SCAN+SOC single point with band energies, 3 runs (8 atoms, 4×4×4 k-mesh): from 47 s (bands at 112 k-points) to 99 s (bands at 149 k-points) on 16 vCPUs, summing to 3.5 min.", "BoltzTraP2, band interpolation and Boltzmann transport (8 atoms, 8 bands, 377 irreducible k-points): 12 s on 4 vCPUs (AMD EPYC).", "BoltzTraP2, band interpolation and search for valleys (8 atoms, 8 bands, 377 irreducible k-points): 8 s on 4 vCPUs (AMD EPYC).", "Together these used 69 vCPU-minutes."]}}